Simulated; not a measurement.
{"formula": "Cs3K2AgSb2", "space_group": "R-3m", "property": "effective masses", "method": {"name": "r²SCAN+rVV10 without spin–orbit coupling or phonons, as the bare bands' conductivity masses, averaged over each edge's carriers at 300 K", "program": "The DFT code and BoltzTraP2 26.3.1", "known_error": "In our tests against HSE06 with spin–orbit coupling, r²SCAN's mean masses were 8% off for the electrons of 12 semiconductors and 13% off for the holes of nine, which were mostly too light."}, "notes": ["A carrier's mass is the harmonic mean over directions.", "The distance to the next band is the least at one k-point, among the states within 0.1 eV of the edge.", "Spin–orbit coupling on its heavy atoms can change the masses markedly.", "Spin–orbit coupling splits a degenerate valence top, and can make the holes' density-of-states mass lighter.", "Coordinates of k are in the reciprocal axes of the conventional cell.", "The remaining notes are on the crystal's structure and ground state.", "The gap in r²SCAN+rVV10 is typically 20 to 30% too narrow, by our tests.", "With spin–orbit coupling a gap in r²SCAN+rVV10 is usually too narrow, so it needn't be nearer the real one than the gap without."], "structure": {"cell": {"a": 6.195, "c": 29.209}, "sites": [["Cs", "3a", 0, 0, 0], ["Cs", "6c", 0, 0, 0.1374], ["K", "6c", 0, 0, 0.2852], ["Ag", "3b", 0, 0, 0.5], ["Sb", "6c", 0, 0, 0.4082]], "relaxed_in": "r²SCAN+rVV10", "starting_structure": "a calculated one from the Open Quantum Materials Database"}, "values": {"electron_mass_mₑ": 0.23, "electron_masses_by_direction_mₑ": {"in the ab plane": 0.25, "along c": 0.2}, "electron_density_of_states_mass_mₑ": 0.22, "effective_density_of_conduction_states_at_300_K_per_cm3": 2.7e+18, "conduction_bottom_at": "Γ", "distance_to_the_next_conduction_band_eV": 0.46, "hole_mass_mₑ": 1.6, "hole_masses_by_direction_mₑ": {"in the ab plane": 2.2, "along c": 1.1}, "hole_density_of_states_mass_mₑ": 5.8, "effective_density_of_valence_states_at_300_K_per_cm3": 3.5e+20, "valence_top_at": "zone-boundary point k = (0, 0, 1.5)", "distance_to_the_next_valence_band_eV": 0.0}, "ground_state": {"method": "r²SCAN+rVV10", "program": "dft", "energy_above_hull_meV_per_atom": 0, "magnetic_order": "none"}, "notes_on_the_results": {"notes": ["Two bands meet at the valence top, to within 5 meV."]}, "run_times": {"this_property": ["r²SCAN+rVV10 single point with band energies (8 atoms, 32 k-points, bands at 28 k-points): 22 s on 4 vCPUs (Intel Xeon).", "r²SCAN+rVV10 single point with band energies, 5 runs (8 atoms, 32 k-points): from 6 s (bands at 176 k-points) to 31 s (bands at 320 k-points) on 16 vCPUs, summing to 70 s.", "BoltzTraP2, band interpolation and Boltzmann transport (8 atoms, 7 bands, 501 irreducible k-points): 14 s on 4 vCPUs (Intel Xeon).", "Together these used 21 vCPU-minutes."]}}